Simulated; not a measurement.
{"formula": "Ba6Sc2Al4O15", "space_group": "P2/c", "property": "point defect", "of": {"defect": "F on O's site", "site": ["O", "4g", 0.3174, 0.1839, 0.6902]}, "method": {"name": "r²SCAN supercell at one k-point, searched from several starting structures in PBEsol, relaxed in VASP, given its energies by single points in our DFT code, corrected for its size, and set against HSE06's band edges", "program": "VASP 6.6.1 for the supercells' structures, with our DFT code for their energies, our DFT code for the band edges and the permittivity, and pydefect 0.10.1 for the correction", "known_error": "Twenty donors' levels were 0.15 eV from measured ones on average, but the seven deeper than 0.1 eV were 0.4 off and the worst 1.4; formation energies were 0.5 eV off for Schottky and Frenkel pairs, nearly all in halides, and a like calculation of neutral oxygen vacancies was 0.8 eV off. All those tests but the oxygen vacancies' had VASP's energies for the supercells, and not our DFT code's. The cells weren't relaxed again in our DFT code, which would usually change the energies only slightly."}, "notes": ["The remaining notes are on the crystal's structure and ground state.", "The gap in r²SCAN is typically 20 to 30% too narrow, by our tests."], "caution": "Some of these results are doubtful; see the notes after them.", "values": {"host_band_gap_eV": 5.37, "stable_charges": [1], "further_charges_may_be_stable": true, "transition_levels": [], "formation_energy_with_fermi_level_at_valence_band_top_eV": {"+1": -3.54}, "formation_energy_with_fermi_level_in_mid_gap_eV": -0.85, "growth_for_these_energies": {"favours_the_defect": "most", "chemical_potentials_from_elements_at_0_K_eV": {"F": -6.16, "O": -5.59}, "in_equilibrium_with": ["solid Ba₇Al₁₀ from the Materials Project", "solid BaAl₂O₄ from the Materials Project", "solid Ba₃AlO₄F (structure by analogy)", "solid Ba₃Sc₂O₅F₂ from Alexandria"]}}, "structure": {"cell": {"a": 7.756, "b": 5.769, "c": 18.067, "beta": 92.02}, "sites": [["Ba", "2e", 0, 0.2347, 0.25], ["Ba", "2f", 0.5, 0.1926, 0.25], ["Ba", "4g", 0.0276, 0.2475, 0.5884], ["Ba", "4g", 0.4987, 0.2533, 0.5806], ["Sc", "4g", 0.2515, 0.2496, 0.4114], ["Al", "4g", 0.2226, 0.2581, 0.7715], ["Al", "4g", 0.2492, 0.2485, 0.0535], ["O", "2e", 0, 0.7205, 0.25], ["O", "4g", 0.0563, 0.2597, 0.1037], ["O", "4g", 0.2366, 0.0038, 0.4965], ["O", "4g", 0.238, 0.4933, 0.9923], ["O", "4g", 0.2444, 0.023, 0.8347], ["O", "4g", 0.2658, 0.4843, 0.3213], ["O", "4g", 0.3174, 0.1839, 0.6902], ["O", "4g", 0.4674, 0.251, 0.0889]], "relaxed_in": "r²SCAN", "starting_structure": "a guess, made by putting other elements into another crystal's structure, and relaxing or resizing it with learned potentials"}, "ground_state": {"method": "r²SCAN", "program": "our DFT code", "energy_above_hull_meV_per_atom": 0, "magnetic_order": "none"}, "notes_on_the_results": {"notes": ["Charges from +1 to −1 were calculated, in a supercell of 108 atoms whose images lie 9.7 Å apart. There, at one mean-value k-point, away from Γ, VASP relaxed 13 defect structures with PBEsol, and then, with r²SCAN, the best at each charge that the defect held. A relaxation stops, often at its first step in the second functional, once it is predicted to gain under 4 meV more in the first or 8 meV in the second, and that gain is counted. One that runs out of steps may have up to 50 meV left. The size correction (after Kumagai and Oba) uses a static permittivity of 15 to 23 by axis. Of three sites it is on the one that is lowest at a charge of +1, by 0.51 and 1.03 eV in PBEsol. Its other charges were started only there, and on another site its levels may differ. Of the eight sites that O has, only three were calculated.", "Aligned by the mean electrostatic potential, HSE06's valence-band top lies 0.77 eV below r²SCAN's, and its conduction-band bottom 0.29 eV above r²SCAN's, whose gap is 4.32 eV with the supercell's settings. Unless it is said below, a deep level stays put while those edges move, so its depth changes by that edge's shift.", "The formation energies and levels are from single points in our DFT code with r²SCAN, at the same k-point, on the structures that VASP relaxed: the perfect cell's and the defect's at charges of +1, 0 and −1. The elements' energies are our DFT code's too, as the chemical potentials are. The structures, the spins, the orbitals that decide which states count and the trapped electron's binding are VASP's. So are r²SCAN's own gap and band edges above.", "At a charge of +1, it has 1 Al at 1.74 Å and 1 Ba at 2.60 Å, where O had 1 Al at 1.72 Å and 1 Ba at 2.50 Å, and lies 0.3 Å off the site. At a charge of −1, it has 2 Al at 1.98 to 2.86 Å and 3 Ba at 2.71 to 2.90 Å, where O had 1 Al at 1.72 Å and 2 Ba at 2.50 to 2.79 Å, and lies 1.7 Å off the site.", "These further numbers aren't settled. A state at a charge of 0 isn't counted, since a carrier might trap itself more deeply. If it is counted, then by r²SCAN's own states, at +1, 0 and −1, the metastable (+1/0) lies 0.46 eV below the conduction-band bottom. At a charge of 0 the search for a trapped electron found one that is bound by 0.82 eV, but only 15% of it lies on its leading atom. The distortion that traps the electron costs 1.76 eV, so that its light would peak at 2.78 eV.", "At a charge of −1, but for the move of the conduction-band bottom to HSE06's, electrons are bound hardly more deeply than in the perfect crystal, if at all, and may lie on the host. So that charge isn't counted. Whether a charge more negative than +1 is stable isn't known, since that turns on an energy that this method can't give.", "These numbers aren't settled, and are only for information. With the Fermi level at the valence-band top, the formation energy came out at 5.64 eV at a charge of −1. Counted from the valence-band top, the runs put the level (+1/−1) at 4.59 eV.", "F₂ and O₂ are taken as no richer than at 1000 K and 1 bar, and all else is at 0 K. With the Fermi level less than 3.54 eV above the valence-band top its energy is below zero, so it would form until it had pushed the Fermi level back.", "Only the nearest neighbours are listed, so longer bonds may be left out. HSE06 often makes so wide a gap too narrow, by a few tenths of an eV or, in the widest, by over 2 eV, so levels may lie further from one edge or both than is given, and one just inside the true gap may be missed. The edges' error also passes into the formation energies of charged states, and of those with a shallow or localised carrier."]}, "run_times": {"this_property": ["Our DFT code, r²SCAN single point (54 atoms, 12 k-points): 7 s on 16 vCPUs (AMD EPYC).", "Our DFT code, HSE06 single point with band energies (54 atoms, 8 k-points, bands at 1 k-point): 4.2 min on 32 vCPUs (Intel Xeon).", "Our DFT code, r²SCAN single point with band energies (54 atoms, 30 k-points, bands at 4 k-points): 17 s on 16 vCPUs (Intel Xeon).", "Our DFT code, r²SCAN DFPT Γ-point phonons, permittivity and Born charges with their ground state (54 atoms, 12 k-points, further k-points of its own for the field's response): 2.6 min on 16 vCPUs (AMD EPYC).", "pydefect, finite-size charge corrections, 20 runs: 2 to 11 s each on 4 vCPUs (AMD EPYC), summing to 80 s.", "Our DFT code, r²SCAN single point, 4 runs (108 atoms, 1 k-point): from 34 s to 3.4 min (spin-polarised) on 4 vCPUs (Intel Xeon), summing to 7.6 min.", "Its runs, timed or not, include those on the perfect crystal, and any on an element, but not those behind its hull of competing phases."]}}